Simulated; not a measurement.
{"formula": "La6SiSb2Se3", "space_group": "C2/m", "property": "Mössbauer parameters", "of": {"nucleus": "121Sb"}, "method": {"name": "r²SCAN+rVV10", "program": "dft", "known_error": "In our tests its isomer shifts missed 16 measured ones by 0.5 mm/s on average, and its quadrupole couplings missed 83 measured ones of various elements, three of them Sb's, by 10% in the median."}, "notes": ["The parameters are for atoms at rest. Velocities are for the γ ray of 37.13 keV. The coupling is eQVzz, for the ground level's tabulated quadrupole moment Q of −543 mb (Stone, IAEA, INDC(NDS)-0833, 2021).", "The isomer shift is against InSb, from the density at the nucleus by a straight line that is fitted to the measured shifts of 16 sites. In our tests that line put InSb itself at +0.47 mm/s, and not at zero. How well it ranks similar crystals hasn't been tested.", "Spin–orbit coupling is left out, which can move the gradients at and beside Sb. In our tests it moved some heavy elements' by next to nothing, and Bi's in Bi₂Se₃ by over half."], "caution": "Some of these results are doubtful; see the notes after them.", "values": {"sites": {"Sb": {"isomer_shift_mm_per_s": 1.15, "quadrupole_coupling_mm_per_s": -0.83, "Vzz_1e21_V_per_m2": 1.9, "asymmetry": 0.4, "Vzz_axis": "at 53° to its shortest bond (to La)"}}}, "structure": {"cell": {"a": 19.28, "b": 4.443, "c": 8.858, "beta": 102.55}, "sites": [["La", "4i", 0.1616, 0, 0.0744], ["La", "4i", 0.1634, 0, 0.5886], ["La", "4i", 0.5021, 0, 0.7623], ["Si", "2a", 0, 0, 0], ["Sb", "4i", 0.3328, 0, 0.6655], ["Se", "2c", 0, 0, 0.5], ["Se", "4i", 0.3316, 0, 0.1661]], "relaxed_in": "r²SCAN+rVV10", "starting_structure": "a guess, made by putting other elements into a known structure and scaling its cell"}, "ground_state": {"method": "r²SCAN+rVV10", "program": "dft", "energy_above_hull_meV_per_atom": 27, "magnetic_order": "none"}, "notes_on_the_results": {"notes": ["At Sb, a coarser mesh of k-points changes the quadrupole coupling by 0.06 mm/s.", "By Löwdin's projections, Sb's valence shell holds 1.51 s and 3.87 p electrons, of which the p orbital along the axis of Vzz holds 1.30 electrons, and the two across it 1.29 each on average. These counts move charge from anions to cations, so they compare only between sites with like neighbours, and to about 0.03 electron. In our tests an imbalance of under 0.2 electron followed the gradient poorly. In a few test crystals an s electron was worth about −19 mm/s of shift, and a p electron +1."]}, "run_times": {"this_property": ["r²SCAN+rVV10 single point with electric field gradients, 2 runs (12 atoms): 10 s (270 k-points) and 23 s (588 k-points) on 16 vCPUs (AMD EPYC).", "r²SCAN+rVV10 single point (12 atoms, 270 k-points): 51 s on 16 vCPUs (Intel Xeon).", "Together these used 22 vCPU-minutes."]}}